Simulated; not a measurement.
{"property": "core-level binding energies and their shifts (XPS)", "surface": "Ru(0001), with a quarter layer of O in hcp hollows (2×2)", "species": "Hf(MeCp)2Me(OMe) (methoxo(methyl)bis(methylcyclopentadienyl)hafnium), adsorbed whole. Its Hf is bonded to 1 O of the surface; its O is bonded to 1 Ru of the surface; 2 of its H are each bonded to 1 Ru of the surface.", "structure_from": "r²SCAN+rVV10 in our DFT code relaxed it, after a search with a learned potential. It's the lowest structure found in which the adsorbate stays whole, but the search also met a lower product of a reaction. In that functional it lies at -1.99 eV from the clean slab and the free adsorbate.", "series": ["Core levels after adsorption of compounds of Hf on Ru(0001), with a quarter layer of O in hcp hollows (2×2), changing the ligands", "Core levels after adsorption of Hf(MeCp)2Me(OMe) on metals with adsorbed O, changing the metal, with its usual cover of O", "Core levels after adsorption of Hf(MeCp)2Me(OMe) on the metals, nitrides and oxides that meet in selective deposition, changing the surface", "Core levels after adsorption of Hf(MeCp)2Me(OMe) on Ru(0001), changing how the surface is ended"], "slab": "The slab was cut from the bulk crystal, with 4 atomic layers. The lowest 2 are held at the bulk's places. Its pattern was then repeated in a wider cell. Here its cell has 112 Ru, 8 O, Hf, 14 C and 20 H in all, on 1.76 nm², which makes 0.57 of the added species per nm².", "definition": "A binding energy is the energy that takes one electron out of that atom's core shell, with the other electrons relaxed and the nuclei held, as in the main line of an X-ray photoelectron spectrum (XPS). It counts from the Fermi level. For a shift from a gas, the clean face's work function is added. A shift is this line less the other, so that a positive one is a higher binding energy. Its initial-state part is the change in the depth of the shell's Kohn–Sham level without a hole, and its final-state part is the rest, which is negative where the hole is better screened. Satellites, multiplets and vibrations are left out.", "method": "Plane-wave PAW DFT in VASP 6.6.1, in r²SCAN, RPBE and PBEsol, all on that one structure, with a cutoff of 450 eV, real-space projectors, Gaussian smearing of 0.15 eV, a shifted 3×3 mesh, and the Coulomb kernel cut off across the vacuum. The PAW files are Ru, O, Hf_sv_GW, C and H. Each energy is the difference of two self-consistent total energies, with and without the hole (ΔSCF). The hole is spherical and has no spin, and the rest of the core is frozen. The runs have no spin. The electron goes to the Fermi level. Our own classical correction, for a charge and its mirror image with the calculated dipole, takes out the repulsion of the hole's periodic images. Charges are Bader's, from critic2, and count the hole's own. They're only a rough guide to a shift, since a hole makes its atom's basin swell, and the border between two atoms of one element moves easily. So a species' gain of Bader electrons overstates what the hole draws from the slab, most of all where its atom is bonded to the surface. A bond here is a distance within about 0.4 Å of the sum of two covalent radii.", "scale": "The calculation gives only differences, so each functional is made to match one measured line of each element, which no shift depends on: Hf 4f7/2 at 14.2 eV from the Fermi level in hafnium (as given by the X-Ray Data Booklet); O 1s at 539.9 eV in H2O gas (as given by Ozaki et al., 2016); C 1s at 290.84 eV in CH4 gas (as given by Wang and Chong, 2025); Ru 3d5/2 at 280 eV from the Fermi level in ruthenium (as given by the X-Ray Data Booklet).", "known_errors": "Our lab check was on faces of metals, clean and with atoms or small molecules. r²SCAN missed 19 measured shifts of the substrate's own top atoms by 0.07 eV on average, or 20% of their mean size (RPBE by 0.06 eV and PBEsol by 0.06 eV), and by 0.1 at most, and had the right sign in 15 of the 15 of 0.2 eV or more. It missed 34 binding energies by 0.20 eV on average, or 0.05% (RPBE by 0.26 eV and PBEsol by 0.27 eV), and by 0.7 at most. In a change of those from one species or surface to another it missed by 0.29 eV, or 23% of the changes' mean size. That met our own marks. It had no case like this one, with such a species on this sort of substrate, so these values' errors may be larger. A transition metal's own line in a compound is less sure: r²SCAN missed 6 measured shifts of Ti, Cr, Fe and Co between gases by 0.45 eV on average, or 18% (HSE06 by 0.30 eV). The scale of Hf is set in a metallic crystal, and carries over to other materials less well. On such scales r²SCAN's binding energies of gases were off from measurements by -0.1 to +0.1 eV for Sn, -1.2 to -0.3 eV for Ti, -1.1 to -0.3 eV for Cr, +0.3 to +0.4 eV for Fe and +0.2 to +0.9 eV for Co (at most 0.3%), and no other element was tested. A distance between such a line and another element's has that error too, and shifts between like compounds should be surer. On the molecules by which we chose the PAW files, r²SCAN's shifts differed on average from those of all-electron PySCF, whose whole core relaxes, by 0.04 eV for Hf (2%; 3 molecules; 0.25 eV in the final-state part alone), 0.03 eV for O (2%; 8 molecules; 0.05 eV in the final-state part alone), 0.05 eV for C (1%; 10 molecules; 0.03 eV in the final-state part alone) and 0.34 eV for Ru (5%; 3 molecules; 0.07 eV in the final-state part alone). In tests on Al, Cu or Ru, a line moved by 0.02 eV on average and 0.07 at most with the holes twice as far apart, at the same coverage (6 holes, in PBEsol); by 0.01 eV on average and 0.02 at most with a finer k-mesh (6 holes, in PBEsol); by 0.04 eV on average and 0.14 at most with a cutoff of 600 eV and exact projectors (6 holes, in r²SCAN). At the top of a tall species the holes' distance moved one by 0.11 eV. No thicker slab of a metal was tested. No shift of a surface species from a free molecule was checked against measurements, and such a one also has the error of the face's vacuum level. The lines are for this coverage, and include the field of the species in the other cells. In three PBEsol tests outside metals, a quarter of the coverage moved a line by 0.14 to 0.37 eV, or 14 to 27% of the species' change to the vacuum level. A line also depends on its structure: bonds 0.02 Å shorter moved one molecule's Hf 4f by 0.22 eV.", "substrate": {"about": "Its own lines are of a hole in a supercell of 96 atoms of the bulk crystal, at the slab's calculated lattice. The scales' crystals have lattices of their own, so even a pure metal's line can differ a little from the one that sets its scale.", "binding_energy_eV": {"Ru 3d5/2": {"r²SCAN": 279.99, "RPBE": 280.0, "PBEsol": 279.99}}, "clean_face's_work_function_eV": {"r²SCAN": 5.21, "RPBE": 5.02, "PBEsol": 5.3}, "work_function_with_the_species_in_r²SCAN_eV": 4.04}, "lines": [{"line": "Hf 4f7/2", "atom": "Hf1", "which_is": "Hf in Hf(MeCp)2Me(OMe), bonded to O and 11 C, and to O of the surface", "atoms_like_it_with_itself": 1, "bond_lengths_ang": {"O": [2.24], "C": "2.38 to 2.58", "surface O": [2.2]}, "height_over_the_clean_face's_outermost_heavy_atom_ang": 2.3, "binding_energy_eV": {"r²SCAN": 15.89, "RPBE": 15.76, "PBEsol": 15.62}, "shifts": [{"from": "free Hf(MeCp)2Me(OMe)'s Hf bonded to O and 11 C", "eV": {"r²SCAN": 0.27, "RPBE": 0.17, "PBEsol": 0.3}, "initial-state_part_in_r²SCAN_eV": 2.05, "final-state_part_in_r²SCAN_eV": -1.78}], "in_r²SCAN": {"bader_charge_without_and_with_the_hole_e": [2.23, 2.12], "species'_gain_of_bader_electrons_with_the_hole": 0.55, "correction_for_the_hole's_images_already_included_eV": -0.05}}, {"line": "O 1s", "atom": "O2", "which_is": "O in Hf(MeCp)2Me(OMe), bonded to C and Hf, and to Ru of the surface", "atoms_like_it_with_itself": 1, "bond_lengths_ang": {"C": [1.41], "Hf": [2.24], "surface Ru": [2.21]}, "height_over_the_clean_face's_outermost_heavy_atom_ang": 1.3, "binding_energy_eV": {"r²SCAN": 530.66, "RPBE": 530.68, "PBEsol": 530.85}, "shifts": [{"from": "free Hf(MeCp)2Me(OMe)'s O bonded to C and Hf", "eV": {"r²SCAN": -0.57, "RPBE": -0.64, "PBEsol": -0.47}, "initial-state_part_in_r²SCAN_eV": 1.73, "final-state_part_in_r²SCAN_eV": -2.3}], "in_r²SCAN": {"bader_charge_without_and_with_the_hole_e": [-1.16, -0.73], "species'_gain_of_bader_electrons_with_the_hole": 0.48, "correction_for_the_hole's_images_already_included_eV": -0.02}}, {"line": "C 1s", "atom": "C3", "which_is": "C in Hf(MeCp)2Me(OMe), bonded to 3 H and Hf", "atoms_like_it_with_itself": 1, "bond_lengths_ang": {"H": [1.09, 1.1, 1.11], "Hf": [2.38]}, "height_over_the_clean_face's_outermost_heavy_atom_ang": 1.5, "binding_energy_eV": {"r²SCAN": 282.57, "RPBE": 282.63, "PBEsol": 282.67}, "shifts": [{"from": "free Hf(MeCp)2Me(OMe)'s C bonded to 3 H and Hf", "eV": {"r²SCAN": -0.4, "RPBE": -0.51, "PBEsol": -0.34}, "initial-state_part_in_r²SCAN_eV": 2.0, "final-state_part_in_r²SCAN_eV": -2.4}], "in_r²SCAN": {"bader_charge_without_and_with_the_hole_e": [-0.35, -1.22], "species'_gain_of_bader_electrons_with_the_hole": 0.45, "correction_for_the_hole's_images_already_included_eV": -0.02}}, {"line": "C 1s", "atom": "C4", "which_is": "C in Hf(MeCp)2Me(OMe), bonded to 3 H and O", "atoms_like_it_with_itself": 1, "bond_lengths_ang": {"H": [1.09, 1.1, 1.1], "O": [1.41]}, "height_over_the_clean_face's_outermost_heavy_atom_ang": 1.9, "binding_energy_eV": {"r²SCAN": 285.55, "RPBE": 285.52, "PBEsol": 285.46}, "shifts": [{"from": "free Hf(MeCp)2Me(OMe)'s C bonded to 3 H and O", "eV": {"r²SCAN": -0.97, "RPBE": -1.08, "PBEsol": -0.95}, "initial-state_part_in_r²SCAN_eV": 1.1, "final-state_part_in_r²SCAN_eV": -2.07}], "in_r²SCAN": {"bader_charge_without_and_with_the_hole_e": [0.5, -0.61], "species'_gain_of_bader_electrons_with_the_hole": 0.42, "correction_for_the_hole's_images_already_included_eV": -0.03}}, {"line": "C 1s", "atom": "C5", "which_is": "C in Hf(MeCp)2Me(OMe), bonded to H, 2 C and Hf", "atoms_like_it_with_itself": 8, "bond_lengths_ang": {"H": [1.08], "C": [1.42, 1.42], "Hf": [2.5]}, "height_over_the_clean_face's_outermost_heavy_atom_ang": 3.8, "binding_energy_eV": {"r²SCAN": 284.48, "RPBE": 284.49, "PBEsol": 284.51}, "shifts": [{"from": "free Hf(MeCp)2Me(OMe)'s C bonded to H, 2 C and Hf (the mean of 8 such atoms, at 289.80 eV in r²SCAN, which lie from 289.61 to 289.94)", "eV": {"r²SCAN": -0.12, "RPBE": -0.21, "PBEsol": -0.08}, "initial-state_part_in_r²SCAN_eV": 1.41, "final-state_part_in_r²SCAN_eV": -1.53}], "in_r²SCAN": {"bader_charge_without_and_with_the_hole_e": [-0.13, -1.29], "species'_gain_of_bader_electrons_with_the_hole": 0.47, "range_of_the_like_atoms'_initial-state_shifts_from_this_one_eV": [-0.18, 0.11], "correction_for_the_hole's_images_already_included_eV": -0.09}}, {"line": "C 1s", "atom": "C6", "which_is": "C in Hf(MeCp)2Me(OMe), bonded to 3 C and Hf", "atoms_like_it_with_itself": 2, "bond_lengths_ang": {"C": [1.41, 1.42, 1.48], "Hf": [2.58]}, "height_over_the_clean_face's_outermost_heavy_atom_ang": 2.5, "binding_energy_eV": {"r²SCAN": 284.67, "RPBE": 284.65, "PBEsol": 284.72}, "shifts": [{"from": "free Hf(MeCp)2Me(OMe)'s C bonded to 3 C and Hf", "eV": {"r²SCAN": -0.12, "RPBE": -0.23, "PBEsol": -0.1}, "initial-state_part_in_r²SCAN_eV": 1.51, "final-state_part_in_r²SCAN_eV": -1.63}], "in_r²SCAN": {"bader_charge_without_and_with_the_hole_e": [-0.14, -1.25], "species'_gain_of_bader_electrons_with_the_hole": 0.49, "correction_for_the_hole's_images_already_included_eV": -0.05}}, {"line": "C 1s", "atom": "C7", "which_is": "C in Hf(MeCp)2Me(OMe), bonded to 3 H and C", "atoms_like_it_with_itself": 2, "bond_lengths_ang": {"H": [1.09, 1.09, 1.12], "C": [1.48]}, "height_over_the_clean_face's_outermost_heavy_atom_ang": 1.7, "binding_energy_eV": {"r²SCAN": 284.49, "RPBE": 284.46, "PBEsol": 284.39}, "shifts": [{"from": "free Hf(MeCp)2Me(OMe)'s C bonded to 3 H and C", "eV": {"r²SCAN": -0.8, "RPBE": -0.95, "PBEsol": -0.8}, "initial-state_part_in_r²SCAN_eV": 1.6, "final-state_part_in_r²SCAN_eV": -2.4}], "in_r²SCAN": {"bader_charge_without_and_with_the_hole_e": [-0.05, -1.13], "species'_gain_of_bader_electrons_with_the_hole": 0.42, "correction_for_the_hole's_images_already_included_eV": -0.02}}, {"line": "Ru 3d5/2", "atom": "Ru8", "which_is": "surface Ru bonded to O and 9 Ru, and to O of the species", "atoms_like_it_with_itself": 1, "bond_lengths_ang": {"O": [2.12], "Ru": "2.55 to 2.92", "species O": [2.21]}, "height_over_the_clean_face's_outermost_heavy_atom_ang": -0.9, "binding_energy_eV": {"r²SCAN": 280.21, "RPBE": 280.18, "PBEsol": 280.21}, "shifts": [{"from": "the substrate's own line", "eV": {"r²SCAN": 0.21, "RPBE": 0.19, "PBEsol": 0.22}, "initial-state_part_in_r²SCAN_eV": 0.28, "final-state_part_in_r²SCAN_eV": -0.07}], "in_r²SCAN": {"bader_charge_without_and_with_the_hole_e": [0.36, 0.05], "correction_for_the_hole's_images_already_included_eV": 0.0}}, {"line": "O 1s", "atom": "O9", "which_is": "surface O bonded to 3 Ru, and to Hf of the species", "atoms_like_it_with_itself": 1, "bond_lengths_ang": {"Ru": [2.02, 2.02, 2.12], "species Hf": [2.2]}, "height_over_the_clean_face's_outermost_heavy_atom_ang": 0.1, "binding_energy_eV": {"r²SCAN": 530.51, "RPBE": 530.58, "PBEsol": 530.83}, "in_r²SCAN": {"bader_charge_without_and_with_the_hole_e": [-1.02, -0.73], "correction_for_the_hole's_images_already_included_eV": 0.0}}, {"line": "Ru 3d5/2", "atom": "Ru10", "which_is": "surface Ru bonded to H and 9 Ru", "atoms_like_it_with_itself": 2, "bond_lengths_ang": {"H": [2.04], "Ru": "2.56 to 2.73"}, "height_over_the_clean_face's_outermost_heavy_atom_ang": -1.2, "binding_energy_eV": {"r²SCAN": 279.52, "RPBE": 279.54, "PBEsol": 279.58}, "shifts": [{"from": "the substrate's own line", "eV": {"r²SCAN": -0.47, "RPBE": -0.45, "PBEsol": -0.42}, "initial-state_part_in_r²SCAN_eV": -0.42, "final-state_part_in_r²SCAN_eV": -0.05}], "in_r²SCAN": {"bader_charge_without_and_with_the_hole_e": [0.01, -0.27], "correction_for_the_hole's_images_already_included_eV": 0.0}}], "agreement_of_the_functionals": {"shifts_whose_sign_they_agree_on": 8, "shifts_whose_sign_they_disagree_on": 0, "other_shifts_within_0.1_eV_of_zero_in_one_or_more": 1, "their_mean_span": "0.12 eV, or 28% of the shifts' mean size"}, "clean_face's_top_atoms'_binding_energies_in_r²SCAN_eV": ["O bonded to 3 Ru, 0.0 Å deep: 530.12", "Ru bonded to O and 9 Ru, 1.1 Å deep: 280.10", "Ru bonded to 9 Ru, 1.2 Å deep: 279.49", "Ru bonded to 12 Ru, 3.2 Å deep: 280.20"], "structure": {"about": "In Å, with z along the outward normal. The atoms with lines are numbered, and the rest of the species and the slab's nearest atoms follow.", "cell_ang": [[14.271, 0.0, 0.0], [-7.136, 12.359, 0.0], [0.0, 0.0, 23.0]], "atoms": ["Hf1 0.00 0.00 0.00", "O2 -0.67 1.88 -1.00", "C3 0.79 -2.11 -0.76", "C4 -1.10 3.07 -0.36", "C5 -1.98 0.38 1.49", "C6 1.99 1.62 0.24", "C7 -3.46 0.81 -0.60", "Ru8 -0.61 1.76 -3.20", "O9 0.00 0.00 -2.20", "Ru10 -3.13 0.76 -3.47", "C 1.25 1.62 1.46", "C 2.20 2.78 -0.65", "C 2.53 0.33 0.07", "C 2.18 -0.46 1.20", "C 1.42 0.35 2.07", "H 0.75 2.47 1.89", "H 1.49 2.72 -1.52", "H 3.24 2.83 -0.99", "H 1.95 3.73 -0.19", "H 3.13 0.00 -0.76", "H 2.47 -1.48 1.37", "H 1.06 0.07 3.04", "C -2.56 -0.01 0.25", "C -2.17 -1.34 0.00", "C -1.41 -1.80 1.09", "C -1.31 -0.76 2.03", "H -2.12 1.33 1.98", "H -4.34 0.24 -0.91", "H -2.90 1.19 -1.49", "H -3.79 1.73 -0.11", "H -2.45 -1.92 -0.87", "H -1.00 -2.79 1.20", "H -0.84 -0.82 2.99", "H -0.04 -2.48 -1.40", "H 1.69 -1.86 -1.34", "H 1.06 -2.92 -0.07", "H -2.10 3.36 -0.69", "H -0.42 3.90 -0.58", "H -1.13 2.92 0.73", "Ru -1.15 -1.09 -3.44", "Ru 1.59 -0.15 -3.44", "Ru 1.99 2.53 -3.47", "Ru 0.95 -2.75 -3.46", "O 5.04 1.94 -2.27", "O -5.15 -1.58 -2.27", "Ru -0.12 4.26 -3.42", "Ru -2.53 3.42 -3.42", "Ru -4.67 1.07 -5.49", "Ru -2.07 1.96 -5.47", "Ru -2.60 -0.73 -5.50", "O -4.15 3.71 -2.26", "O 0.97 5.48 -2.26", "Ru -5.71 -0.03 -3.41", "Ru -3.55 -1.91 -3.42", "Ru 0.42 2.82 -5.47", "Ru -5.22 2.47 -3.41", "Ru 3.50 -1.80 -3.41", "Ru -1.64 -3.58 -3.41", "Ru 4.51 3.50 -3.41", "Ru -0.06 0.18 -5.53", "Ru 3.97 0.70 -3.42", "O 4.02 -3.35 -2.27", "O -1.09 -5.11 -2.27"]}, "run_times": ["the ground state of a slab in VASP, in PBEsol and then RPBE and then r²SCAN (155 atoms): 3,746 s on 32 vCPUs (AMD EPYC).", "a core hole of a slab in VASP, in PBEsol and then RPBE and then r²SCAN, 10 runs (155 atoms): 4,623 to 6,381 s each on 32 vCPUs (AMD EPYC, Intel Xeon)."]}